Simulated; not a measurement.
{"formula": "Sn4Bi2P", "space_group": "R-3m", "property": "electric field gradients and quadrupole couplings", "method": {"name": "r²SCAN+rVV10", "program": "dft", "known_error": "In our tests on 74 crystals, 83 quadrupole couplings of various elements lay typically 10% from the measured ones, and within 25% four times in five, though small ones can be far off."}, "notes": ["The gradients are for atoms at rest. Vzz is the tensor's principal value of largest size. A coupling is the size of eQVzz/h, for the isotope's tabulated quadrupole moment Q (Stone, IAEA, INDC(NDS)-0833, 2021, and for Bi arXiv:2503.19488). A site's number counts its element's sites in the structure's order. The gradients are calculated with harder PAW data than usual, which can change the gradients at elements other than Bi by about a tenth.", "Spin–orbit coupling is left out, which can move the gradients at and beside Sn and Bi. In our tests it moved some heavy elements' by next to nothing, and Bi's in Bi₂Se₃ by over half."], "caution": "Some of these results are doubtful; see the notes after them.", "structure": {"cell": {"a": 4.273, "c": 37.479}, "sites": [["Sn", "6c", 0, 0, 0.14], ["Sn", "6c", 0, 0, 0.2957], ["Bi", "6c", 0, 0, 0.4278], ["P", "3a", 0, 0, 0]], "relaxed_in": "r²SCAN+rVV10", "starting_structure": "a calculated one from the Open Quantum Materials Database"}, "values": {"sites": {"Sn1": {"Vzz_1e21_V_per_m2": -1.89, "asymmetry": 0.0}, "Sn2": {"Vzz_1e21_V_per_m2": -1.02, "asymmetry": 0.0}, "Bi": {"Vzz_1e21_V_per_m2": 3.76, "asymmetry": 0.0, "Vzz_axis": "along c", "isotope": "209Bi", "quadrupole_coupling_size_MHz": 38.4, "highest_NQR_line_MHz": 6.4}, "P": {"Vzz_1e21_V_per_m2": -2.79, "asymmetry": 0.0}}}, "ground_state": {"method": "r²SCAN+rVV10", "program": "dft", "energy_above_hull_meV_per_atom": 89, "magnetic_order": "none"}, "notes_on_the_results": {"notes": ["At Bi, a coarser mesh of k-points changes the gradient by 15%.", "By Löwdin's projections, Bi's p orbital along the axis of Vzz holds 1.08 electrons, and the two across it 1.08 each on average. These counts move charge from anions to cations, so they compare only between sites with like neighbours, and to about 0.03 electron. In our tests an imbalance of under 0.2 electron followed the gradient poorly.", "At Sn1, Sn2 and P, a coarser mesh of k-points may change the gradient by up to a quarter, or by 0.04 × 10²¹ V/m² where it is small."]}, "run_times": {"this_property": ["r²SCAN+rVV10 single point with electric field gradients, 2 runs (7 atoms, 800 eV cutoff): 37 s (1,024 k-points) and 68 s (2,700 k-points) on 16 vCPUs (Intel Xeon).", "r²SCAN+rVV10 single point (7 atoms, 578 k-points): 33 s on 4 vCPUs (Intel Xeon).", "Together these used 30 vCPU-minutes."]}}